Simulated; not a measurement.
{"formula": "YCuS2", "space_group": "P2_12_12_1", "property": "Pockels effect", "method": {"name": "r²SCAN perturbation theory for χ⁽²⁾, the Raman tensors, the Born charges and the vibrations at Γ, in a clamped cell at 0 K and at low optical frequency", "program": "The DFT code, with our own scripts for combining those by Veithen, Gonze and Ghosez's formula", "known_error": "In our tests on three crystals whose gaps in r²SCAN are under 1.5 eV, CdSe's r was 0.9 times the measured one, GaAs's 1.4 times, and CuCl's had the wrong sign."}, "notes": ["r is in Voigt's notation, with x, y and z along a, b and c. Symmetry gives the entries that aren't listed, and all change sign in the inverted crystal.", "Each largest value is over all polarisations of the light and directions of the field. The field's sense, which isn't given, is the one that makes r positive, and its parts' signs follow that.", "A field E changes the refractive index n by −n³rE/2.", "Copper's filled 3d levels lie too high in r²SCAN, which often makes the gap far too narrow, so the electrons' response may be several times too large.", "The remaining notes are on the crystal's structure and ground state.", "r²SCAN puts Cu's and Ag's filled d levels too high, so such a compound's gap is typically 0.6 to 1.1 eV too narrow, and can close."], "caution": "The crystal's structure or ground state is in some doubt; see the notes after the results.", "structure": {"cell": {"a": 4.21, "b": 6.059, "c": 12.557}, "sites": [["Y", "4a", 0.2272, 0.1862, 0.1233], ["Cu", "4a", 0.008, 0.3111, 0.6287], ["S", "4a", 0.2266, 0.1127, 0.7767], ["S", "4a", 0.2331, 0.5241, 0.9804]], "relaxed_in": "r²SCAN", "starting_structure": "a calculated one from the Materials Cloud three-dimensional crystals database, as copied in the data set Massive Atomic Diversity"}, "values": {"largest_r_pm_per_V": 2.07, "largest_n3r_pm_per_V": 43.9, "largest_n3r_over_the_permittivity_along_the_field_pm_per_V": 2.65, "of_the_largest_r": {"light_polarised": "at θ = 90° from z and φ = 45° from x", "field": "along c", "electrons_part_pm_per_V": -0.2, "ions_part_pm_per_V": 2.27, "clamped_permittivity_along_the_field": 16.6, "vibrations_that_give_most": [{"frequency_cm-1": 208, "part_pm_per_V": 2.2, "kinetic_energy": "75% on S, 15% on Y and 10% on Cu"}, {"frequency_cm-1": 277, "part_pm_per_V": 0.38, "kinetic_energy": "94% on S"}]}, "r_pm_per_V": {"r63": 2.07, "r52": 1.65, "r41": 0.69}, "electrons_parts_pm_per_V": {"r63": -0.2, "r52": -0.2, "r41": -0.17}, "ions_parts_pm_per_V": {"r63": 2.27, "r52": 1.85, "r41": 0.86}, "refractive_indices_for_light_polarised": {"along a": 2.666, "along b": 2.867, "along c": 2.84}}, "ground_state": {"method": "r²SCAN", "program": "dft", "energy_above_hull_meV_per_atom": 52, "magnetic_order": "none"}, "notes_on_the_results": {"notes": ["The electrons' response keeps r²SCAN's own gap, which is about 1.3 eV on its k-mesh, though a mesh can miss the band edges. The cell is clamped, as above its acoustic resonances, so the part that a piezoelectric strain adds is left out.", "The product n³r is largest for about the same light and field as r.", "The ratio of n³r to the clamped permittivity along the field is largest for about the same light and field as r.", "The remaining notes are on the crystal's structure and ground state.", "The crystal lies 52 meV per atom above another structure of this formula, one from the Materials Project in space group Pnma."]}, "run_times": {"this_property": ["r²SCAN DFPT Raman tensors and χ⁽²⁾ with their ground state (16 atoms, 48 k-points, 352-point k-mesh for the density and further k-points of its own for the field's response): 7.5 min on 16 vCPUs (Intel Xeon).", "r²SCAN DFPT Γ-point phonons, permittivity and Born charges with their ground state (16 atoms, 72 k-points, further k-points of its own for the field's response): 85 s on 16 vCPUs (AMD EPYC).", "Together these used 2.4 vCPU-hours."]}}